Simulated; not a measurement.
{"formula": "RuMo2Se4", "space_group": "P-1", "property": "point defect", "of": {"defect": "Sb on Se's site", "site": ["Se", "2i", 0.1222, 0.285, 0.8825]}, "method": {"name": "HSE06 supercell at one k-point, with the atoms held where r²SCAN left them after a search in PBEsol, and corrected for its size", "program": "VASP 6.6.1, with our DFT code for the band gap and the permittivities, our DFT code for the step to the valence-band top, and pydefect 0.10.1 for the correction", "known_error": "Only two deep acceptors' levels were checked, which were 0.06 and 0.13 eV deeper than measured. Any check of this hybrid's levels against measurement, here or in the notes, used r²SCAN's step from the supercell's highest filled level to the valence-band top. None was repeated with the hybrid's own step, which is used here. That step is calculated in our DFT code, and is taken to be the same in VASP."}, "notes": ["This method has missed carriers that trap themselves on low-spin Co in its oxides, so it may miss one on Ru here, and a level near a band edge may in truth be deeper.", "Only the nearest neighbours are listed, so longer bonds may be left out."], "caution": "Some of these results are doubtful; see the notes after them.", "values": {"host_band_gap_eV": 0.91, "stable_charges": null, "transition_levels": [{"charges": "0/-1", "above_valence_band_eV": 0.34, "below_conduction_band_eV": 0.57}]}, "structure": {"cell": {"a": 6.705, "b": 6.709, "c": 6.814, "alpha": 92.14, "beta": 94.38, "gamma": 94.02}, "sites": [["Ru", "2i", 0.0504, 0.4108, 0.238], ["Mo", "2i", 0.0845, 0.7625, 0.448], ["Mo", "2i", 0.2633, 0.4589, 0.5906], ["Se", "2i", 0.1222, 0.285, 0.8825], ["Se", "2i", 0.2304, 0.1311, 0.3809], ["Se", "2i", 0.2769, 0.7873, 0.7835], ["Se", "2i", 0.3705, 0.6265, 0.2716]], "relaxed_in": "r²SCAN", "starting_structure": "a calculated one from the Materials Project"}, "ground_state": {"method": "r²SCAN", "program": "our DFT code", "energy_above_hull_meV_per_atom": 0, "magnetic_order": "none"}, "notes_on_the_results": {"notes": ["Charges from +1 to −1 were calculated, in a supercell of 56 atoms whose images lie 10.9 Å apart. There, at one mean-value k-point, away from Γ, VASP relaxed eleven defect structures with PBEsol, and then, with r²SCAN, the best at each charge that the defect held. A relaxation stops, often at its first step in the second functional, once it is predicted to gain under 4 meV more in the first or 8 meV in the second, and that gain is counted. One that runs out of steps may have up to 50 meV left. The size correction (after Kumagai and Oba) uses a static permittivity of 13.6 to 18.0 by axis. Of three sites it is on the one that is lowest at a charge of −1, by 0.11 and 0.22 eV in PBEsol. Its other charges were started only there, and on another site its levels may differ. Of the four sites that Se has, only three were calculated.", "VASP then ran HSE06 on three of the defect's structures and on the perfect cell, with the atoms held. Those are the states that were stable in r²SCAN or might become so, and the hybrid hasn't tested any other charge. The valence-band top is the perfect cell's highest level, moved by HSE06's own step from its k-point to the true top, and the gap of 0.9 eV is HSE06's by our DFT code. The step from the perfect cell's highest filled level to the valence-band top is 0.27 eV, by two HSE06 runs in our DFT code on r²SCAN's structures: the perfect supercell at its one k-point, and the crystal's own cell on a k-mesh. Having only one k-point shifts that level, usually downwards through the exact exchange, and counting the step from it cancels that error.", "A carrier is widely spread in the hybrid. In so small a cell its exchange with itself and the size correction then make its level too deep, so that isn't settled.", "A charge of +1 isn't counted, since its last carriers are probably the band's own, which only so small a cell holds near the defect.", "The level (+1/0) isn't settled, and came out 0.02 eV above the valence-band top and 0.90 eV below the conduction-band bottom. (0/−1) lies 0.34 eV above the valence-band top and 0.57 eV below the conduction-band bottom.", "At a charge of −1, it has 2 Ru at 2.68 to 2.77 Å and 2 Mo at 2.70 Å, where Se had 2 Ru at 2.55 to 2.63 Å and 2 Mo at 2.55 Å. At a charge of 0, with one unpaired electron and 47% of the atoms' spin on one Mo and one Sb, it has 2 Ru at 2.65 to 2.75 Å and 2 Mo at 2.68 to 2.80 Å, where Se had 2 Ru at 2.55 to 2.63 Å and 2 Mo at 2.55 Å. At a charge of +1, it has 2 Ru at 2.63 to 2.75 Å and 2 Mo at 2.64 to 2.88 Å, where Se had 2 Ru at 2.55 to 2.63 Å and 2 Mo at 2.55 Å, and lies 0.3 Å off the site.", "At a charge of +1 a carrier has a wide orbital, which in so small a cell gains up to 0.11 eV too much by exchange with itself, so it may be bound that much less.", "With two or more holes, this defect may have a lower structure than the search found, since the atoms around it can then bond or move in more ways than were tried. So the values that this is likeliest to change aren't given, and the others are for the structures that were found.", "The remaining notes are on the crystal's structure and ground state.", "At its size, the gap in r²SCAN is typically 20 to 40% too narrow, by our tests, and can be under half the real one."]}, "run_times": {"this_property": ["Our DFT code, r²SCAN single point (14 atoms, 36 k-points): 13 s on 4 vCPUs (AMD EPYC).", "Our DFT code, HSE06 single point with band energies (14 atoms, 48 k-points, bands at 1 k-point): 6.0 min on 16 vCPUs (AMD EPYC).", "Our DFT code, HSE06 single point (14 atoms, 48 k-points): 3.4 min on 16 vCPUs (Intel Xeon).", "Our DFT code, r²SCAN single point with band energies (14 atoms, 72 k-points, bands at 4 k-points): 12 s on 16 vCPUs (Intel Xeon).", "Our DFT code, r²SCAN DFPT Γ-point phonons, permittivity and Born charges with their ground state (14 atoms, 128 k-points, further k-points of its own for the field's response): 6.6 min on 16 vCPUs (AMD EPYC).", "pydefect, finite-size charge corrections, 12 runs: 2 to 3 s each on 4 vCPUs (AMD EPYC), summing to 32 s.", "Our DFT code, HSE06 single point of the perfect supercell for the step to the valence-band top (56 atoms, 1 k-point): 30 s on 16 vCPUs (Intel Xeon).", "Our DFT code, HSE06 single point with band edges for the step to the valence-band top (14 atoms, 64 k-points): 59 s on 16 vCPUs (Intel Xeon).", "Its runs, timed or not, include those on the perfect crystal, and the semilocal search for the defect's structures."]}}